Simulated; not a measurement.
{"formula": "K2B4O7", "space_group": "P-1", "property": "spin–orbit splittings at the band edges", "method": {"name": "r²SCAN with spin–orbit coupling", "program": "dft", "known_error": "In our tests on 11 semiconductors with no atom heavier than tellurium, r²SCAN's split-off energies were typically 5% under the measured ones (in Carrier and Wei, arXiv:cond-mat/0403409), while its gaps are usually too narrow, and its spin splittings have had only one test against measurement (Sakano et al., arXiv:1205.3005)."}, "notes": ["The bands, and so the gap, were made self-consistent with spin–orbit coupling, with no atom moved.", "The crystal has an inversion, which with time reversal keeps every level twofold, so no band's spins are split.", "Coordinates of k are in the reciprocal axes of the conventional cell.", "The remaining notes are on the crystal's structure and ground state.", "The gap in r²SCAN is typically 20 to 30% too narrow, by our tests."], "values": {"r²SCAN_gap_without_the_coupling_eV": 5.51, "r²SCAN_gap_with_the_coupling_eV": 5.51, "valence_top_at": "near k = (0.46, 0.38, 0.08)", "conduction_bottom_at": "Γ", "valence_spin_splitting_meV": 0, "valence_spin_splitting_coefficient_α_eV_Å": 0, "conduction_spin_splitting_meV": 0, "conduction_spin_splitting_coefficient_α_eV_Å": 0}, "structure": {"cell": {"a": 6.5, "b": 9.599, "c": 10.398, "alpha": 89.38, "beta": 77.34, "gamma": 78.8}, "sites": [["K", "2i", 0.1293, 0.1254, 0.0414], ["K", "2i", 0.1628, 0.5226, 0.1275], ["K", "2i", 0.2474, 1.0035, 0.4053], ["K", "2i", 0.2897, 0.6268, 0.5027], ["B", "2i", 0.0492, 0.1536, 0.7313], ["B", "2i", 0.1684, 0.3006, 0.5461], ["B", "2i", 0.3094, 0.9104, 0.7295], ["B", "2i", 0.3141, 0.3128, 0.7484], ["B", "2i", 0.3672, 0.8084, 0.1577], ["B", "2i", 0.3756, 0.5556, 0.8126], ["B", "2i", 0.3841, 0.2986, 0.3148], ["B", "2i", 0.4437, 0.7775, 0.9059], ["O", "2i", 0.0124, 0.2292, 0.6093], ["O", "2i", 0.1523, 0.8693, 0.1822], ["O", "2i", 0.1555, 0.231, 0.8044], ["O", "2i", 0.1755, 0.0111, 0.677], ["O", "2i", 0.1807, 0.321, 0.4135], ["O", "2i", 0.2689, 0.4454, 0.8312], ["O", "2i", 0.3006, 0.9021, 0.8619], ["O", "2i", 0.3006, 0.3515, 0.6104], ["O", "2i", 0.3286, 0.6552, 0.9138], ["O", "2i", 0.3516, 0.2554, 0.19], ["O", "2i", 0.4557, 0.8148, 0.6395], ["O", "2i", 0.4601, 0.763, 0.2611], ["O", "2i", 0.4729, 0.4326, 0.3006], ["O", "2i", 0.4886, 0.8026, 0.0326]], "relaxed_in": "r²SCAN", "starting_structure": "a measured one from the Crystallography Open Database"}, "ground_state": {"method": "r²SCAN", "program": "dft", "energy_above_hull_meV_per_atom": 0, "magnetic_order": "none"}, "notes_on_the_results": {"notes": ["Without the coupling, neither edge is a threefold level that lies clear of the other bands, so no split-off energy is given."]}, "run_times": {"this_property": ["r²SCAN+SOC single point with band energies (52 atoms, 18 k-points, with a search for the band edges over many further k-points): 49 s on 16 vCPUs (AMD EPYC)."]}}